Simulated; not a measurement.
{"series": "recombinative desorption, as the reaction changes (crystal: AlAs; face: (110); cover of the other sites: none; site: two top atoms that face each other across a trough)", "what_changes": "the reaction", "about": "These values are gathered from the members' own records, and the series may have further members that aren't given here. A pair of members is compared in the methods that have both. The methods disagree on it if two put it in opposite orders, each by more than any stated margin, and it's otherwise too close to tell if one is within that margin. Signs are counted likewise. A percentage is null where the mean size is within the margin. Agreement between methods doesn't show that they're right.", "quantities": [{"quantity": "the barrier from the lowest earlier minimum on the surface to the saddle, in eV", "methods_and_checks": ["Plane-wave PAW DFT on slabs in VASP 6.6.1, with no zero-point terms. A learned potential proposed the structures, r²SCAN+rVV10 converged them, and any other method is a single point on those. This sort of step missed our check against measurements. Against 6 measured barriers to the desorption of H₂ from Si, Ge and diamond, and of HCl and HBr from Ge, with zero-point terms added and the lowest of our mechanisms for each, r²SCAN+rVV10 was off by 0.33 eV on average (15% of their mean size), and too high in 4. On the same structures the error was 0.34 eV (15%) in HSE06-D3(BJ), 0.43 eV (19%) in rev-vdW-DF2, 0.49 eV (21%) in RPBE. Of 8 differences over 0.3 eV between those cases, r²SCAN+rVV10 had the right sign in 8, and was off by 0.63 eV (39%) on average. Most of the references rest on desorption peaks with an assumed prefactor, and are uncertain by about 15%. The largest misses, on diamond, are each for one mechanism. These checks, and any counts of repeated searches, are from calculations in our DFT code, another code. On our DFT code's structures for 81 cases, VASP's barriers and energies differed from that code's by a mean 0.016 eV in r²SCAN+rVV10 (1.4% of their mean size), by 0.009 eV or less in HSE06-D3(BJ) and RPBE (under 1%), and by 0.031 eV in rev-vdW-DF2 (3%). In the 38 quickest of 64 cases that were repeated whole, r²SCAN+rVV10's values differed by a median 0.013 eV (1%). But three of those searches ended with another path or site, and had values up to fourfold, or 1.5 eV, apart. RPBE has no dispersion term, so can put a state that dispersion binds, as it does a large adsorbed molecule, far too high. The methods' agreement is therefore also counted without it."], "members": [{"member": "CH₃* + H* → CH₄(g), at two top atoms that face each other across a trough (Al–CH₃ and As–H)", "r²SCAN+rVV10": 1.02, "HSE06-D3(BJ)": 1.1, "rev-vdW-DF2": 1.01, "RPBE": 1.12}, {"member": "Cl* + H* → HCl(g), at two top atoms that face each other across a trough (Al–Cl and As–H)", "note": "The path rises with no saddle."}, {"member": "H* + H* → H₂(g), at two top atoms that face each other across a trough (Al–H and As–H)", "r²SCAN+rVV10": 0.58, "HSE06-D3(BJ)": 0.66, "rev-vdW-DF2": 0.52, "RPBE": 0.55}], "agreement": {"margin": 0.03, "all methods but RPBE": {"on_each_member's_sign": {"agree": 2, "disagree": 0}, "on_each_pair's_order": {"agree": 1, "disagree": 0}}, "all methods": {"on_each_member's_sign": {"agree": 2, "disagree": 0}, "on_each_pair's_order": {"agree": 1, "disagree": 0}}, "HSE06-D3(BJ) against r²SCAN+rVV10": {"on_each_member's_sign": {"agree": 2, "disagree": 0}, "on_each_pair's_order": {"agree": 1, "disagree": 0}, "mean_difference": 0.08, "mean_absolute_difference_as_percent_of_the_mean_size": 10.0, "mean_absolute_difference_in_changes_between_members_as_percent_of_their_mean_size": 0.0}, "rev-vdW-DF2 against r²SCAN+rVV10": {"on_each_member's_sign": {"agree": 2, "disagree": 0}, "on_each_pair's_order": {"agree": 1, "disagree": 0}, "mean_difference": -0.035, "mean_absolute_difference_as_percent_of_the_mean_size": 4.4, "mean_absolute_difference_in_changes_between_members_as_percent_of_their_mean_size": 11.4}, "RPBE against r²SCAN+rVV10": {"on_each_member's_sign": {"agree": 2, "disagree": 0}, "on_each_pair's_order": {"agree": 1, "disagree": 0}, "mean_difference": 0.035, "mean_absolute_difference_as_percent_of_the_mean_size": 8.1, "mean_absolute_difference_in_changes_between_members_as_percent_of_their_mean_size": 29.5}}}, {"quantity": "the largest rise on the whole way from the reactants to the products, any desorption included, in eV", "methods_and_checks": ["Plane-wave PAW DFT on slabs in VASP 6.6.1, with no zero-point terms. A learned potential proposed the structures, r²SCAN+rVV10 converged them, and any other method is a single point on those. This sort of step missed our check against measurements. Against 6 measured barriers to the desorption of H₂ from Si, Ge and diamond, and of HCl and HBr from Ge, with zero-point terms added and the lowest of our mechanisms for each, r²SCAN+rVV10 was off by 0.33 eV on average (15% of their mean size), and too high in 4. On the same structures the error was 0.34 eV (15%) in HSE06-D3(BJ), 0.43 eV (19%) in rev-vdW-DF2, 0.49 eV (21%) in RPBE. Of 8 differences over 0.3 eV between those cases, r²SCAN+rVV10 had the right sign in 8, and was off by 0.63 eV (39%) on average. Most of the references rest on desorption peaks with an assumed prefactor, and are uncertain by about 15%. The largest misses, on diamond, are each for one mechanism. These checks, and any counts of repeated searches, are from calculations in our DFT code, another code. On our DFT code's structures for 81 cases, VASP's barriers and energies differed from that code's by a mean 0.016 eV in r²SCAN+rVV10 (1.4% of their mean size), by 0.009 eV or less in HSE06-D3(BJ) and RPBE (under 1%), and by 0.031 eV in rev-vdW-DF2 (3%). In the 38 quickest of 64 cases that were repeated whole, r²SCAN+rVV10's values differed by a median 0.013 eV (1%). But three of those searches ended with another path or site, and had values up to fourfold, or 1.5 eV, apart. RPBE has no dispersion term, so can put a state that dispersion binds, as it does a large adsorbed molecule, far too high. The methods' agreement is therefore also counted without it."], "members": [{"member": "CH₃* + H* → CH₄(g), at two top atoms that face each other across a trough (Al–CH₃ and As–H)", "r²SCAN+rVV10": 1.02, "HSE06-D3(BJ)": 1.1, "rev-vdW-DF2": 1.01, "RPBE": 1.12}, {"member": "Cl* + H* → HCl(g), at two top atoms that face each other across a trough (Al–Cl and As–H)", "note": "No saddle was found.", "r²SCAN+rVV10": 1.53, "HSE06-D3(BJ)": 1.53, "rev-vdW-DF2": 1.41, "RPBE": 0.96}, {"member": "H* + H* → H₂(g), at two top atoms that face each other across a trough (Al–H and As–H)", "r²SCAN+rVV10": 0.58, "HSE06-D3(BJ)": 0.66, "rev-vdW-DF2": 0.52, "RPBE": 0.55}], "agreement": {"margin": 0.03, "all methods but RPBE": {"on_each_member's_sign": {"agree": 3, "disagree": 0}, "on_each_pair's_order": {"agree": 3, "disagree": 0}}, "all methods": {"on_each_member's_sign": {"agree": 3, "disagree": 0}, "on_each_pair's_order": {"agree": 2, "disagree": 1}}, "HSE06-D3(BJ) against r²SCAN+rVV10": {"on_each_member's_sign": {"agree": 3, "disagree": 0}, "on_each_pair's_order": {"agree": 3, "disagree": 0}, "mean_difference": 0.0533, "mean_absolute_difference_as_percent_of_the_mean_size": 5.1, "mean_absolute_difference_in_changes_between_members_as_percent_of_their_mean_size": 8.4}, "rev-vdW-DF2 against r²SCAN+rVV10": {"on_each_member's_sign": {"agree": 3, "disagree": 0}, "on_each_pair's_order": {"agree": 3, "disagree": 0}, "mean_difference": -0.0633, "mean_absolute_difference_as_percent_of_the_mean_size": 6.1, "mean_absolute_difference_in_changes_between_members_as_percent_of_their_mean_size": 11.6}, "RPBE against r²SCAN+rVV10": {"on_each_member's_sign": {"agree": 3, "disagree": 0}, "on_each_pair's_order": {"agree": 2, "disagree": 1}, "mean_difference": -0.167, "mean_absolute_difference_as_percent_of_the_mean_size": 22.4, "mean_absolute_difference_in_changes_between_members_as_percent_of_their_mean_size": 70.5}}}, {"quantity": "the reaction energy, in eV", "methods_and_checks": ["Plane-wave PAW DFT on slabs in VASP 6.6.1, with no zero-point terms. A learned potential proposed the structures, r²SCAN+rVV10 converged them, and any other method is a single point on those. This sort of step missed our check against measurements. Against 6 measured barriers to the desorption of H₂ from Si, Ge and diamond, and of HCl and HBr from Ge, with zero-point terms added and the lowest of our mechanisms for each, r²SCAN+rVV10 was off by 0.33 eV on average (15% of their mean size), and too high in 4. On the same structures the error was 0.34 eV (15%) in HSE06-D3(BJ), 0.43 eV (19%) in rev-vdW-DF2, 0.49 eV (21%) in RPBE. Of 8 differences over 0.3 eV between those cases, r²SCAN+rVV10 had the right sign in 8, and was off by 0.63 eV (39%) on average. Most of the references rest on desorption peaks with an assumed prefactor, and are uncertain by about 15%. The largest misses, on diamond, are each for one mechanism. These checks, and any counts of repeated searches, are from calculations in our DFT code, another code. On our DFT code's structures for 81 cases, VASP's barriers and energies differed from that code's by a mean 0.016 eV in r²SCAN+rVV10 (1.4% of their mean size), by 0.009 eV or less in HSE06-D3(BJ) and RPBE (under 1%), and by 0.031 eV in rev-vdW-DF2 (3%). In the 38 quickest of 64 cases that were repeated whole, r²SCAN+rVV10's values differed by a median 0.013 eV (1%). But three of those searches ended with another path or site, and had values up to fourfold, or 1.5 eV, apart. RPBE has no dispersion term, so can put a state that dispersion binds, as it does a large adsorbed molecule, far too high. The methods' agreement is therefore also counted without it."], "members": [{"member": "CH₃* + H* → CH₄(g), at two top atoms that face each other across a trough (Al–CH₃ and As–H)", "r²SCAN+rVV10": -0.38, "HSE06-D3(BJ)": -0.34, "rev-vdW-DF2": -0.42, "RPBE": -0.85}, {"member": "Cl* + H* → HCl(g), at two top atoms that face each other across a trough (Al–Cl and As–H)", "r²SCAN+rVV10": 1.53, "HSE06-D3(BJ)": 1.53, "rev-vdW-DF2": 1.41, "RPBE": 0.96}, {"member": "H* + H* → H₂(g), at two top atoms that face each other across a trough (Al–H and As–H)", "r²SCAN+rVV10": -0.16, "HSE06-D3(BJ)": -0.12, "rev-vdW-DF2": -0.22, "RPBE": -0.41}], "agreement": {"margin": 0.03, "all methods but RPBE": {"on_each_member's_sign": {"agree": 3, "disagree": 0}, "on_each_pair's_order": {"agree": 3, "disagree": 0}}, "all methods": {"on_each_member's_sign": {"agree": 3, "disagree": 0}, "on_each_pair's_order": {"agree": 3, "disagree": 0}}, "HSE06-D3(BJ) against r²SCAN+rVV10": {"on_each_member's_sign": {"agree": 3, "disagree": 0}, "on_each_pair's_order": {"agree": 3, "disagree": 0}, "mean_difference": 0.0267, "mean_absolute_difference_as_percent_of_the_mean_size": 3.9, "mean_absolute_difference_in_changes_between_members_as_percent_of_their_mean_size": 2.1}, "rev-vdW-DF2 against r²SCAN+rVV10": {"on_each_member's_sign": {"agree": 3, "disagree": 0}, "on_each_pair's_order": {"agree": 3, "disagree": 0}, "mean_difference": -0.0733, "mean_absolute_difference_as_percent_of_the_mean_size": 10.6, "mean_absolute_difference_in_changes_between_members_as_percent_of_their_mean_size": 4.2}, "RPBE against r²SCAN+rVV10": {"on_each_member's_sign": {"agree": 3, "disagree": 0}, "on_each_pair's_order": {"agree": 3, "disagree": 0}, "mean_difference": -0.43, "mean_absolute_difference_as_percent_of_the_mean_size": 62.3, "mean_absolute_difference_in_changes_between_members_as_percent_of_their_mean_size": 16.8}}}]}